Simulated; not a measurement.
{"material": "Au(111) on TiO₂(110) (rutile structure)", "family": "metal films on oxides and halides", "design": {"metal": "Au(111)", "substrate": "TiO2(110)"}, "interface": "Au(111) on TiO₂(110) (rutile structure)", "metal_structure": "fcc", "model": "A clean film on a clean face, at 0 K. It is strained to a common cell with at least six of its atoms to a layer, and never to a smaller one or a multiple of that, even where the two lattices match, so it usually meets the face at many different sites. The work of adhesion is the work to part them, or twice the metal's surface energy if that is less. The contact angle follows from it by the Young–Dupré equation.", "method": "r²SCAN+rVV10 with PAW, in the DFT code. The film was then moved to slabs of six and of seven layers, relaxed beforehand in the face's smallest cell. The work to part is the mean on those two, and the DFT structure and the distances are on seven layers. The ceramic's surface energy is the mean for slabs of six and of seven layers, which give 0.87 and 0.96 J/m², by r²SCAN+rVV10, with its own PAW datasets and a smooth cutoff centred on 540 eV. Those two had every atom free, 0.05 eV of smearing and a dipole correction. Each material's crystal, the ceramic's surface energy, the metal's and an insulator's band edges were calculated once beforehand, and aren't among this design's timed runs. The crystals and edges are from the DFT code, and a surface energy whose method isn't given above is from the DFT code.", "check_against_measurements": {"summary": "The work of adhesion was compared with published wetting, mostly read at second hand (Harding 1970, Ogino 1973, Li 1992, Gladkikh 2015, and others). Nearly all is of liquid drops, whose works were divided by 0.78, the median ratio of the liquids' measured tensions to the calculated surface energies. On 46 pairs, changes were 0.73 J/m² off, against 0.84 for predicting none, but changes of substrate alone were no better than predicting none, and Fe, Co and Ni on silica came out about 1 J/m² too low. So the least change is supported only for a change of metal. A single contact angle, fitted to all pairs, does better, at 0.60. Pairs that reacted in the laboratory were left out, though some are allowed here, such as Ti on MgO. The angle was not scored, and the height and the barrier are unchecked. Three pairs that were found later, on Y₂O₃ and BaTiO₃, were missed by 0.4 to 0.6 J/m², and leave those figures nearly as they are. Only 16 of the listed crystals were compared, so the rest are unchecked, as are films of Sb, Bi and compounds.", "properties": {"work of adhesion": {"bar": "missed, with an error in a change of 0.73 J/m² where at most 0.45 was allowed, and 73% of signs right where 80% were needed", "least_change_taken_as_resolved": "0.8 J/m²"}}, "failed": {"a work of adhesion's change between two substrates": "an error in a change of 0.68 J/m², against a bar of 0.45 and 0.60 for predicting no change"}}, "warnings": ["There is no Hubbard U, and no spin unless the metal is a magnet, so electrons that pass to the oxide's cations are poorly described."], "caution": "Some of these results are doubtful; see the notes after them.", "work_of_adhesion_J_per_m2": 0.53, "work_to_part_J_per_m2": 0.53, "work_to_part_before_sides_relax_J_per_m2": null, "work_to_part_by_PET_MAD_J_per_m2": null, "given_back_as_sides_relax_J_per_m2": null, "contact_angle_degrees": 125, "metal_surface_energy_J_per_m2": 1.22, "ceramic_surface_energy_mean_of_both_faces_J_per_m2": 0.91, "first_layer_above_highest_ceramic_atom_angstrom": 2.28, "first_layer_to_nearest_ceramic_atom": {"Au–O": {"least_angstrom": 2.36, "mean_angstrom": 2.99, "film_atoms": 16, "film_atoms_near_the_least": 5, "near_means_within_angstrom": 0.35}, "Au–Ti": {"least_angstrom": 3.53, "mean_angstrom": 3.75, "film_atoms": 16, "film_atoms_near_the_least": 12, "near_means_within_angstrom": 0.35}}, "in_the_top_angstrom_of_a_cell_of_the_bare_face": "1 O", "area_angstrom2": 114.8, "film_principal_strains": [0.0499, -0.0612], "angle_as_laid_between_film_shortest_in_plane_bond_and_face_shortest_repeat_degrees": 23.7, "k_mesh": [3, 3, 1], "electron_barrier_with_HSE06_edges_eV": null, "ceramic_HSE06_gap_on_its_mesh_eV": 3.39, "barrier_range_over_the_middle_atoms_eV": null, "barrier_definition": "The bulk's HSE06 conduction edge, lined up on the electrostatic potential at the slab's middle atoms, less the slab's r²SCAN+rVV10 Fermi level. The range is the span of those atoms' line-ups. That span is between single sites of a thin, relaxed slab, and isn't the mean's error. In 173 test designs the innermost atoms alone moved the mean by at most about 0.25 eV.", "bulk_HSE06_and_r2SCAN_edges_seconds_on_16_CPUs": 7, "structure_relaxed_by_PET_MAD": {"cell_angstrom": [[-6.482, 8.855, 0.0], [-6.482, -8.855, 0.0], [0.0, 0.0, 29.484]], "elements": ["O", "O", "O", "O", "O", "O", "Ti", "Ti", "Ti", "Ti", "Ti", "Ti", "Ti", "Ti", "Ti", "Ti", "Ti", "Ti", "O", "O", "O", "O", "O", "O", "O", "O", "O", "O", "O", "O", "O", "O", "O", "O", "O", "O", "O", "O", "O", "O", "O", "O", "Ti", "Ti", "Ti", "Ti", "Ti", "Ti", "Ti", "Ti", "Ti", "Ti", "Ti", "Ti", "O", "O", "O", "O", "O", "O", "O", "O", "O", "O", "O", "O", "O", "O", "O", "O", "O", "O", "O", "O", "O", "O", "O", "O", "Ti", "Ti", "Ti", "Ti", "Ti", "Ti", "Ti", "Ti", "Ti", "Ti", "Ti", "Ti", "O", "O", "O", "O", "O", "O", "O", "O", "O", "O", "O", "O", "O", "O", "O", "O", "O", "O", "Au", "Au", "Au", "Au", "Au", "Au", "Au", "Au", "Au", "Au", "Au", "Au", "Au", "Au", "Au", "Au", "Au", "Au", "Au", "Au", "Au", "Au", "Au", "Au", "Au", "Au", "Au", "Au", "Au", "Au", "Au", "Au", "Au", "Au", "Au", "Au", "Au", "Au", "Au", "Au", "Au", "Au", "Au", "Au", "Au", "Au", "Au", "Au", "Au", "Au", "Au", "Au", "Au", "Au", "Au", "Au", "Au", "Au", "Au", "Au", "Au", "Au", "Au", "Au"], "positions_angstrom": [[-3.239, 2.961, 5.5], [-9.721, -2.942, 5.5], [-3.239, 0.01, 5.5], [-9.721, 0.01, 5.5], [-9.721, 2.961, 5.5], [-3.239, -2.942, 5.5], [-6.48, -5.902, 6.844], [-6.48, -2.95, 6.844], [-12.962, 0.002, 6.844], [-6.48, 0.002, 6.844], [-6.48, 2.954, 6.844], [-6.48, 5.906, 6.844], [-9.721, -4.412, 6.58], [-9.721, -1.46, 6.58], [-3.239, 1.492, 6.58], [-9.721, 1.492, 6.58], [-3.239, -4.412, 6.58], [-3.239, -1.46, 6.58], [-5.279, 4.436, 6.556], [-11.76, -1.468, 6.556], [-5.279, 1.484, 6.556], [-11.76, 1.484, 6.556], [-5.279, -4.42, 6.556], [-5.279, -1.468, 6.556], [-7.681, -4.42, 6.554], [-7.681, -1.468, 6.554], [-1.199, 1.484, 6.554], [-7.681, 1.484, 6.554], [-7.681, 4.436, 6.554], [-1.199, -1.468, 6.554], [-3.239, 2.953, 8.021], [-9.721, -2.95, 8.021], [-3.239, 0.001, 8.021], [-9.721, 0.001, 8.021], [-9.721, 2.953, 8.021], [-3.239, -2.95, 8.021], [-6.482, -5.902, 8.69], [-6.482, -2.95, 8.69], [-6.482, -8.854, 8.69], [-6.482, 0.002, 8.69], [-6.482, 2.953, 8.69], [-6.482, 5.905, 8.69], [-3.241, 2.952, 9.963], [-9.723, -2.952, 9.963], [-3.241, -0.0, 9.963], [-9.723, -0.0, 9.963], [-9.723, 2.952, 9.963], [-3.241, -2.952, 9.963], [-6.482, -4.428, 9.963], [-6.482, -1.476, 9.963], [-6.482, -7.38, 9.963], [-6.482, 1.476, 9.963], [-6.482, 4.428, 9.963], [-6.482, 7.38, 9.963], [-8.454, -4.428, 9.963], [-8.454, -1.476, 9.963], [-1.972, 1.476, 9.963], [-8.454, 1.476, 9.963], [-8.454, 4.428, 9.963], [-1.972, -1.476, 9.963], [-4.509, 4.428, 9.963], [-10.991, -1.476, 9.963], [-4.509, 1.476, 9.963], [-10.991, 1.476, 9.963], [-4.509, -4.428, 9.963], [-4.509, -1.476, 9.963], [-6.483, -5.902, 11.264], [-6.476, -2.951, 11.261], [-6.478, -8.854, 11.265], [-6.485, 0.002, 11.259], [-6.479, 2.954, 11.263], [-6.484, 5.905, 11.26], [-3.235, 2.95, 11.968], [-9.73, -2.964, 11.96], [-3.238, -0.004, 11.961], [-9.717, -0.009, 11.964], [-9.728, 2.933, 11.966], [-3.24, -2.963, 11.967], [-6.498, -5.888, 13.116], [-6.454, -2.935, 13.111], [-6.468, -8.844, 13.117], [-6.504, 0.014, 13.111], [-6.464, 2.964, 13.114], [-6.495, 5.916, 13.11], [-9.719, -4.35, 13.295], [-9.722, -1.403, 13.325], [-3.242, 1.542, 13.336], [-9.727, 1.554, 13.298], [-3.237, -4.345, 13.348], [-3.239, -1.395, 13.306], [-5.262, 4.442, 13.376], [-11.746, -1.475, 13.376], [-5.266, 1.482, 13.374], [-11.745, 1.485, 13.387], [-5.26, -4.425, 13.385], [-5.259, -1.466, 13.375], [-7.696, -4.419, 13.377], [-7.696, -1.473, 13.372], [-1.216, 1.483, 13.386], [-7.7, 1.481, 13.374], [-7.696, 4.432, 13.381], [-1.218, -1.463, 13.38], [-3.257, 2.979, 14.499], [-9.691, -2.939, 14.494], [-3.253, 0.026, 14.484], [-9.74, -0.001, 14.498], [-9.7, 2.952, 14.498], [-3.23, -2.932, 14.489], [-7.99, 5.019, 16.769], [-9.664, 7.19, 16.858], [-10.932, 4.471, 16.833], [-12.138, 1.697, 16.71], [-6.798, 7.766, 16.677], [-11.314, 9.392, 16.755], [-12.544, 6.662, 16.679], [-13.702, 3.918, 16.692], [-8.413, 9.954, 16.814], [-12.905, 11.634, 16.657], [-14.078, 8.925, 16.694], [-15.34, 6.13, 16.753], [-10.087, 12.148, 16.782], [-9.249, 2.298, 16.8], [-16.968, 8.376, 16.767], [-11.715, 14.388, 16.723], [-6.733, 6.095, 19.204], [-8.362, 8.3, 19.205], [-9.581, 5.532, 19.216], [-10.817, 2.775, 19.204], [-12.013, 0.016, 19.172], [-9.996, 10.51, 19.195], [-11.229, 7.738, 19.205], [-12.449, 4.994, 19.214], [-13.646, 2.232, 19.197], [-11.599, 12.728, 19.165], [-12.823, 9.966, 19.188], [-14.071, 7.204, 19.151], [-15.273, 4.443, 19.153], [-14.43, 12.184, 19.191], [-15.651, 9.446, 19.158], [-16.884, 6.666, 19.157], [-5.446, 7.204, 21.616], [-7.066, 9.418, 21.616], [-8.281, 6.651, 21.616], [-9.497, 3.884, 21.616], [-10.712, 1.116, 21.616], [-8.686, 11.632, 21.616], [-9.902, 8.865, 21.616], [-11.117, 6.097, 21.616], [-12.332, 3.33, 21.616], [-10.307, 13.846, 21.616], [-11.522, 11.079, 21.616], [-12.738, 8.311, 21.616], [-13.953, 5.544, 21.616], [-13.143, 13.292, 21.616], [-14.358, 10.525, 21.616], [-15.573, 7.758, 21.616], [-8.146, 4.99, 23.984], [-9.767, 7.204, 23.984], [-10.982, 4.437, 23.984], [-12.197, 1.67, 23.984], [-6.931, 7.758, 23.984], [-11.387, 9.418, 23.984], [-12.602, 6.651, 23.984], [-13.818, 3.884, 23.984], [-8.551, 9.972, 23.984], [-13.008, 11.632, 23.984], [-14.223, 8.865, 23.984], [-15.438, 6.098, 23.984], [-10.172, 12.186, 23.984], [-9.362, 2.223, 23.984], [-17.059, 8.311, 23.984], [-11.792, 14.4, 23.984]]}, "structure_relaxed_by_DFT": {"cell_angstrom": [[-6.482, 8.855, 0.0], [-6.482, -8.855, 0.0], [0.0, 0.0, 42.45]], "elements": ["O", "O", "O", "O", "O", "O", "Ti", "Ti", "Ti", "Ti", "Ti", "Ti", "Ti", "Ti", "Ti", "Ti", "Ti", "Ti", "O", "O", "O", "O", "O", "O", "O", "O", "O", "O", "O", "O", "O", "O", "O", "O", "O", "O", "O", "O", "O", "O", "O", "O", "Ti", "Ti", "Ti", "Ti", "Ti", "Ti", "Ti", "Ti", "Ti", "Ti", "Ti", "Ti", "O", "O", "O", "O", "O", "O", "O", "O", "O", "O", "O", "O", "O", "O", "O", "O", "O", "O", "O", "O", "O", "O", "O", "O", "Ti", "Ti", "Ti", "Ti", "Ti", "Ti", "Ti", "Ti", "Ti", "Ti", "Ti", "Ti", "O", "O", "O", "O", "O", "O", "O", "O", "O", "O", "O", "O", "O", "O", "O", "O", "O", "O", "O", "O", "O", "O", "O", "O", "Ti", "Ti", "Ti", "Ti", "Ti", "Ti", "Ti", "Ti", "Ti", "Ti", "Ti", "Ti", "O", "O", "O", "O", "O", "O", "O", "O", "O", "O", "O", "O", "O", "O", "O", "O", "O", "O", "O", "O", "O", "O", "O", "O", "Ti", "Ti", "Ti", "Ti", "Ti", "Ti", "Ti", "Ti", "Ti", "Ti", "Ti", "Ti", "O", "O", "O", "O", "O", "O", "O", "O", "O", "O", "O", "O", "O", "O", "O", "O", "O", "O", "O", "O", "O", "O", "O", "O", "Ti", "Ti", "Ti", "Ti", "Ti", "Ti", "Ti", "Ti", "Ti", "Ti", "Ti", "Ti", "O", "O", "O", "O", "O", "O", "O", "O", "O", "O", "O", "O", "O", "O", "O", "O", "O", "O", "O", "O", "O", "O", "O", "O", "Ti", "Ti", "Ti", "Ti", "Ti", "Ti", "Ti", "Ti", "Ti", "Ti", "Ti", "Ti", "O", "O", "O", "O", "O", "O", "O", "O", "O", "O", "O", "O", "O", "O", "O", "O", "O", "O", "Au", "Au", "Au", "Au", "Au", "Au", "Au", "Au", "Au", "Au", "Au", "Au", "Au", "Au", "Au", "Au", "Au", "Au", "Au", "Au", "Au", "Au", "Au", "Au", "Au", "Au", "Au", "Au", "Au", "Au", "Au", "Au", "Au", "Au", "Au", "Au", "Au", "Au", "Au", "Au", "Au", "Au", "Au", "Au", "Au", "Au", "Au", "Au", "Au", "Au", "Au", "Au", "Au", "Au", "Au", "Au", "Au", "Au", "Au", "Au", "Au", "Au", "Au", "Au"], "positions_angstrom": [[-9.694, -5.895, 5.477], [-9.694, -2.944, 5.477], [-3.212, 0.008, 5.477], [-9.694, 0.008, 5.477], [-9.694, 2.96, 5.477], [-9.694, 5.912, 5.477], [-6.453, -5.895, 6.959], [-6.453, -2.943, 6.959], [0.029, 0.009, 6.959], [-6.453, 0.009, 6.959], [-6.453, 2.961, 6.959], [-6.453, 5.912, 6.959], [-9.694, -4.423, 6.537], [-9.694, -1.471, 6.538], [-3.212, 1.481, 6.538], [-9.694, 1.481, 6.538], [-9.694, 4.433, 6.538], [-9.694, 7.384, 6.538], [-11.716, -4.419, 6.626], [-11.716, -1.467, 6.626], [-5.234, 1.485, 6.626], [-11.716, 1.485, 6.626], [-11.716, 4.437, 6.626], [-11.716, 7.389, 6.626], [-7.672, -4.418, 6.626], [-7.672, -1.467, 6.625], [-1.191, 1.485, 6.626], [-7.672, 1.485, 6.626], [-7.672, 4.437, 6.626], [-7.672, 7.389, 6.626], [-9.694, -5.892, 8.025], [-9.694, -2.94, 8.025], [-3.212, 0.012, 8.025], [-9.694, 0.012, 8.025], [-9.694, 2.964, 8.025], [-9.694, 5.915, 8.025], [-6.452, -5.892, 21.771], [-6.452, -2.941, 21.77], [0.028, 0.012, 21.77], [-6.453, 0.012, 21.77], [-6.454, 2.963, 21.771], [-6.454, 5.914, 21.77], [-9.693, -5.893, 23.111], [-9.695, -2.943, 23.099], [-3.212, 0.01, 23.106], [-9.694, 0.008, 23.102], [-9.694, 2.959, 23.118], [-9.694, 5.911, 23.113], [-6.451, -4.416, 22.943], [-6.451, -1.464, 22.941], [0.029, 1.488, 22.941], [-6.452, 1.488, 22.944], [-6.454, 4.437, 22.944], [-6.455, 7.39, 22.939], [-8.405, -4.415, 23.039], [-8.405, -1.465, 23.04], [-1.923, 1.488, 23.039], [-8.405, 1.488, 23.041], [-8.406, 4.438, 23.042], [-8.405, 7.391, 23.04], [-10.983, -4.417, 23.038], [-10.983, -1.464, 23.038], [-4.501, 1.489, 23.041], [-10.983, 1.487, 23.04], [-10.983, 4.439, 23.04], [-10.983, 7.391, 23.041], [-6.452, -5.893, 24.329], [-6.451, -2.941, 24.328], [0.029, 0.012, 24.327], [-6.453, 0.011, 24.325], [-6.454, 2.964, 24.33], [-6.454, 5.915, 24.326], [-9.69, -5.888, 24.998], [-9.699, -2.942, 24.995], [-3.21, 0.015, 24.996], [-9.692, 0.012, 24.996], [-9.7, 2.961, 25.002], [-9.694, 5.913, 24.999], [-6.452, -5.892, 26.132], [-6.45, -2.94, 26.131], [0.026, 0.01, 26.128], [-6.454, 0.011, 26.127], [-6.455, 2.962, 26.137], [-6.451, 5.915, 26.128], [-9.692, -4.412, 26.397], [-9.693, -1.469, 26.392], [-3.213, 1.484, 26.404], [-9.696, 1.478, 26.404], [-9.692, 4.44, 26.417], [-9.693, 7.393, 26.404], [-11.709, -4.412, 26.425], [-11.709, -1.467, 26.419], [-5.228, 1.488, 26.419], [-11.71, 1.486, 26.435], [-11.706, 4.437, 26.429], [-11.707, 7.392, 26.423], [-7.677, -4.417, 26.428], [-7.679, -1.465, 26.417], [-1.199, 1.488, 26.427], [-7.682, 1.483, 26.422], [-7.68, 4.44, 26.428], [-7.681, 7.394, 26.427], [-9.705, -5.883, 27.528], [-9.673, -2.939, 27.527], [-3.224, 0.02, 27.519], [-9.71, -0.002, 27.527], [-9.681, 2.951, 27.528], [-9.689, 5.917, 27.52], [-3.212, -5.891, 18.514], [-3.212, -2.939, 18.514], [3.27, 0.012, 18.513], [-3.212, 0.013, 18.513], [-3.212, 2.964, 18.513], [-3.212, 5.917, 18.513], [-6.453, -5.893, 19.726], [-6.453, -2.942, 19.726], [0.028, 0.01, 19.725], [-6.453, 0.01, 19.727], [-6.453, 2.962, 19.726], [-6.453, 5.914, 19.726], [-3.212, -4.432, 19.804], [-3.212, -1.482, 19.798], [3.269, 1.474, 19.801], [-3.212, 1.471, 19.8], [-3.212, 4.422, 19.798], [-3.212, 7.376, 19.794], [-5.197, -4.416, 19.793], [-5.197, -1.464, 19.793], [1.285, 1.487, 19.793], [-5.197, 1.487, 19.793], [-5.197, 4.439, 19.793], [-5.197, 7.391, 19.793], [-7.709, -4.416, 19.793], [-7.709, -1.464, 19.793], [-1.227, 1.488, 19.793], [-7.709, 1.487, 19.793], [-7.709, 4.439, 19.794], [-7.709, 7.391, 19.794], [-3.213, -5.892, 21.061], [-3.212, -2.94, 21.062], [3.27, 0.012, 21.062], [-3.212, 0.012, 21.062], [-3.212, 2.964, 21.061], [-3.213, 5.916, 21.061], [0.028, -5.892, 15.271], [0.028, -2.94, 15.271], [6.511, 0.012, 15.271], [0.029, 0.012, 15.271], [0.029, 2.964, 15.271], [0.029, 5.916, 15.271], [-3.213, -5.892, 16.501], [-3.213, -2.941, 16.501], [3.269, 0.011, 16.499], [-3.213, 0.011, 16.501], [-3.213, 2.963, 16.499], [-3.213, 5.915, 16.498], [0.028, -4.416, 16.542], [0.028, -1.465, 16.542], [6.51, 1.487, 16.542], [0.028, 1.487, 16.541], [0.028, 4.439, 16.542], [0.028, 7.391, 16.542], [-1.932, -4.415, 16.537], [-1.932, -1.463, 16.537], [4.55, 1.488, 16.537], [-1.932, 1.488, 16.537], [-1.932, 4.44, 16.537], [-1.932, 7.392, 16.537], [-4.492, -4.415, 16.538], [-4.492, -1.463, 16.538], [1.989, 1.488, 16.538], [-4.492, 1.489, 16.538], [-4.492, 4.44, 16.537], [-4.493, 7.392, 16.537], [0.028, -5.892, 17.808], [0.028, -2.94, 17.807], [6.51, 0.012, 17.807], [0.028, 0.012, 17.807], [0.028, 2.964, 17.807], [0.028, 5.916, 17.807], [3.269, -5.894, 12.013], [3.269, -2.942, 12.013], [9.751, 0.01, 12.013], [3.269, 0.01, 12.013], [3.269, 2.962, 12.013], [3.269, 5.914, 12.013], [0.028, -5.894, 13.358], [0.028, -2.942, 13.357], [6.51, 0.01, 13.357], [0.028, 0.01, 13.357], [0.028, 2.962, 13.357], [0.028, 5.914, 13.357], [3.269, -4.429, 13.219], [3.269, -1.476, 13.219], [9.751, 1.475, 13.22], [3.269, 1.476, 13.22], [3.269, 4.427, 13.221], [3.269, 7.379, 13.22], [1.285, -4.417, 13.282], [1.285, -1.465, 13.282], [7.767, 1.487, 13.282], [1.285, 1.487, 13.282], [1.285, 4.439, 13.282], [1.285, 7.39, 13.282], [-1.228, -4.417, 13.282], [-1.228, -1.465, 13.282], [5.254, 1.487, 13.282], [-1.228, 1.487, 13.282], [-1.228, 4.439, 13.282], [-1.228, 7.39, 13.282], [3.269, -5.89, 14.564], [3.269, -2.938, 14.564], [9.751, 0.014, 14.565], [3.269, 0.013, 14.564], [3.269, 2.965, 14.565], [3.269, 5.917, 14.565], [6.51, -5.894, 8.753], [6.51, -2.942, 8.753], [12.992, 0.01, 8.753], [6.51, 0.01, 8.753], [6.51, 2.962, 8.753], [6.51, 5.914, 8.753], [3.268, -5.894, 9.856], [3.268, -2.942, 9.856], [9.75, 0.01, 9.856], [3.268, 0.01, 9.856], [3.268, 2.962, 9.856], [3.268, 5.913, 9.856], [6.509, -4.417, 10.139], [6.509, -1.466, 10.139], [12.99, 1.486, 10.139], [6.509, 1.486, 10.139], [6.509, 4.438, 10.139], [6.509, 7.39, 10.139], [4.558, -4.417, 10.01], [4.558, -1.465, 10.01], [11.04, 1.486, 10.011], [4.558, 1.486, 10.011], [4.558, 4.438, 10.011], [4.558, 7.39, 10.011], [1.981, -4.417, 10.01], [1.981, -1.465, 10.01], [8.463, 1.486, 10.01], [1.981, 1.486, 10.01], [1.981, 4.438, 10.01], [1.981, 7.39, 10.01], [6.51, -5.893, 11.307], [6.51, -2.941, 11.307], [12.992, 0.01, 11.307], [6.51, 0.01, 11.307], [6.51, 2.962, 11.307], [6.51, 5.914, 11.307], [-7.928, 4.987, 29.831], [-9.598, 7.166, 29.923], [-10.893, 4.462, 29.88], [-12.074, 1.69, 29.775], [-6.741, 7.712, 29.748], [-11.264, 9.352, 29.812], [-12.489, 6.66, 29.729], [-13.668, 3.896, 29.768], [-8.336, 9.92, 29.867], [-12.847, 11.593, 29.709], [-14.05, 8.91, 29.773], [-15.275, 6.13, 29.825], [-10.03, 12.1, 29.851], [-9.191, 2.302, 29.871], [-16.926, 8.358, 29.845], [-11.642, 14.342, 29.795], [-6.712, 6.09, 32.224], [-8.34, 8.288, 32.229], [-9.563, 5.51, 32.229], [-10.804, 2.775, 32.217], [-12.005, 0.024, 32.199], [-9.977, 10.487, 32.205], [-11.21, 7.722, 32.218], [-12.436, 5.002, 32.227], [-13.632, 2.24, 32.221], [-11.586, 12.713, 32.195], [-12.8, 9.962, 32.214], [-14.052, 7.212, 32.193], [-15.265, 4.438, 32.179], [-14.407, 12.175, 32.22], [-15.641, 9.438, 32.192], [-16.873, 6.66, 32.185], [-5.465, 7.209, 34.58], [-7.086, 9.423, 34.58], [-8.301, 6.656, 34.58], [-9.516, 3.888, 34.58], [-10.732, 1.121, 34.58], [-8.706, 11.637, 34.58], [-9.921, 8.87, 34.58], [-11.137, 6.102, 34.58], [-12.352, 3.335, 34.58], [-10.326, 13.851, 34.58], [-11.542, 11.084, 34.58], [-12.757, 8.316, 34.58], [-13.972, 5.549, 34.58], [-13.162, 13.297, 34.58], [-14.378, 10.53, 34.58], [-15.593, 7.763, 34.58], [-8.166, 4.995, 36.947], [-9.786, 7.209, 36.947], [-11.002, 4.442, 36.947], [-12.217, 1.674, 36.947], [-6.95, 7.763, 36.947], [-11.407, 9.423, 36.947], [-12.622, 6.656, 36.947], [-13.837, 3.888, 36.947], [-8.571, 9.977, 36.947], [-13.027, 11.637, 36.947], [-14.242, 8.87, 36.947], [-15.458, 6.102, 36.947], [-10.191, 12.19, 36.947], [-9.381, 2.228, 36.947], [-17.078, 8.316, 36.947], [-11.812, 14.404, 36.947]]}, "notes_on_the_results": {"warnings": ["The energies of rutile's (110) slabs swing between odd and even numbers of layers. The work to part is 0.51 J/m² on six layers and 0.55 on seven, and thicker slabs weren't tried under this film."], "why_null": "work_to_part_before_sides_relax_J_per_m2, work_to_part_by_PET_MAD_J_per_m2 and given_back_as_sides_relax_J_per_m2 weren't calculated for the slabs that give the work to part. Values of electron_barrier_with_HSE06_edges_eV and barrier_range_over_the_middle_atoms_eV that aren't known to be sound are left out."}, "run_times": ["search of a film's placings with PET-MAD (172 atoms): 73 s on 16 vCPUs (Intel Xeon).", "r²SCAN+rVV10 relaxation of a slab, 5 runs (64 to 172 atoms): 59 to 434 s each on 16 vCPUs (AMD EPYC, Intel Xeon).", "r²SCAN+rVV10 relaxation of a joined cell (280 atoms): 901 s on 32 vCPUs (Intel Xeon).", "r²SCAN+rVV10 relaxation of a bare slab, 4 runs (216 to 252 atoms): 94 to 700 s each on 32 vCPUs (AMD EPYC, Intel Xeon).", "r²SCAN+rVV10 relaxation of a bare film in the DFT code, 4 runs (64 atoms): 94 to 607 s each on 16 vCPUs (AMD EPYC, Intel Xeon).", "r²SCAN+rVV10 relaxation of a joined cell (316 atoms): 1,234 s on 60 vCPUs (AMD EPYC)."]}